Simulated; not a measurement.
{"formula": "NbVO4", "space_group": "Cmm2", "property": "electric field gradients and quadrupole couplings", "method": {"name": "r²SCAN+U (U = 1 eV on V)", "program": "dft", "known_error": "In our tests on 74 crystals, none a known magnet or with a U, 83 quadrupole couplings lay typically 10% from the measured ones, but small ones can be far off, and in four salts with nearly degenerate d orbitals Fe's Mössbauer splittings were mostly 1.6 to 3 times too large."}, "notes": ["The gradients are for atoms at rest. Vzz is the tensor's principal value of largest size. A coupling is the size of eQVzz/h, for the isotope's tabulated quadrupole moment Q (Stone, IAEA, INDC(NDS)-0833, 2021). A site's number counts its element's sites in the structure's order.", "The gradients are those of the magnetic state, whose order, uneven filling of the orbitals or slight distortion can give a site a gradient or an asymmetry that the structure's symmetry forbids. Where it makes a site's atoms differ, the largest is given. An NQR line leaves out the hyperfine field of that order, which would split it.", "The remaining notes are on the crystal's structure and ground state.", "In our tests on oxides, the gap in r²SCAN with a U missed measured ones by 0.5 eV on average, and was about as often too wide as too narrow.", "r²SCAN+U can choose the wrong magnetic order, or give one to a crystal that really has none."], "caution": "Some of these results are doubtful; see the notes after them.", "values": {"sites": {"Nb": {"Vzz_1e21_V_per_m2": -11.0, "asymmetry": 0.38, "Vzz_axis": "along a (towards a neighbouring O)", "isotope": "93Nb", "quadrupole_coupling_size_MHz": 84.8, "highest_NQR_line_MHz": 14.0}, "V": {"Vzz_1e21_V_per_m2": 8.3, "asymmetry": 0.36, "isotope": "51V", "quadrupole_coupling_size_MHz": 10.4, "highest_NQR_line_MHz": 2.21}, "O1": {"Vzz_1e21_V_per_m2": -2.61, "asymmetry": 0.32, "isotope": "17O", "quadrupole_coupling_size_MHz": 1.62, "highest_NQR_line_MHz": 0.476}, "O2": {"Vzz_1e21_V_per_m2": 3.61, "asymmetry": 0.87, "isotope": "17O", "quadrupole_coupling_size_MHz": 2.24, "highest_NQR_line_MHz": 0.603}}}, "structure": {"cell": {"a": 6.504, "b": 6.677, "c": 3.077}, "sites": [["Nb", "2a", 0, 0, 0], ["V", "2b", 0, 0.5, 0.4561], ["O", "4d", 0.3003, 0, 0.9463], ["O", "4e", 0, 0.1953, 0.4558]], "relaxed_in": "r²SCAN+U (U = 1 eV on V)", "starting_structure": "a calculated one from the Materials Project"}, "ground_state": {"method": "r²SCAN+U", "program": "dft", "energy_above_hull_meV_per_atom": 34, "magnetic_order": "antiferromagnetic"}, "notes_on_the_results": {"notes": ["By Löwdin's projections, Nb's d orbitals hold 3.02 electrons, and dxy + dx²−y² − (dxz + dyz)/2 − dz² is −0.15, with z along the axis of Vzz. These counts move charge from anions to cations, so they compare only between sites with like neighbours, and to about 0.03 electron. A positive imbalance makes Vzz more positive, but uneven p orbitals, which aren't counted, often outweigh it.", "Where the asymmetry is near 1, Vzz's sign and axis say little.", "The remaining notes are on the crystal's structure and ground state.", "The crystal lies 34 meV per atom above another structure of this formula, one from OQMD in space group C2/m.", "The electrons with a U may settle in several states, and this is the lowest that a search found in this cell."]}, "run_times": {"this_property": ["r²SCAN+U single point with electric field gradients (12 atoms, 288 k-points, spin-polarised): 16 s on 16 vCPUs (AMD EPYC).", "r²SCAN+U single point (12 atoms, 288 k-points, spin-polarised): 20 s on 16 vCPUs (AMD EPYC).", "Together these used 9.6 vCPU-minutes."]}}